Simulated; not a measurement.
{"property": "capture of carriers at a defect's level", "host": "diamond", "formula": "C", "space_group": "Fd-3m", "defect": "Si on a site of C next to an interstitial C", "symbol": "Si_C–C_i", "level": "(-1/-2)", "method": "Every value is calculated by DFT, and not measured, in our plane-wave PAW DFT code. Each is under its method's name: the screened hybrid HSE06; DD-r²SCAN, which is r²SCAN with a share of 1/ε∞ = 0.173 of unscreened exact exchange; the middle-range hybrid HISS; or plain r²SCAN, whose gap is too narrow. The cell has 216 sites, on r²SCAN's lattice, with a shifted 2×2×2 k-mesh and smooth cutoffs centred on 390 eV (HSE06, DD-r²SCAN, HISS and r²SCAN). Each charge's start came from a search of many sites, shapes and spins in r²SCAN and HSE06, on an earlier build, or from further HSE06 relaxations that bettered it. HSE06 relaxed those starts. To find two states that a downhill path joins, one charge's structure is then given the other charge and relaxed. Each method relaxed both states at those spins, and followed each along the line through the minima, with closed shells kept unpolarised. Lower electronic states were searched for at both minima's structures, and not at the other points. The points take a looser SCF tolerance than the default, which moved a test's energy by under 0.2 meV. Where the carrier leaves its orbital on the defect, the difference of the two curves is extended as a straight line. Levels have Kumagai and Oba's correction (Phys. Rev. B 89, 195205), and count from that method's own band edges. Cross-sections follow Alkauskas, Yan and Van de Walle (Phys. Rev. B 90, 075202), on each method's anharmonic curves. All take HSE06's electron–phonon coupling with the bands within 26 meV of the edge, uncorrected for the cell's charge, and a point charge's Sommerfeld factor at HSE06's harmonic mean mass. That analysis is by our own code. There is no spin–orbit coupling, dispersion term, vibrational entropy or narrowing of the gap by vibrations.", "lab_check": {"result": "This kind missed most of the marks that were set before it was compared with measurements. Only its levels passed. The figures are HSE06's, mostly for Si, Ge and GaN, and no gate oxide or silicon nitride was checked.", "levels": "Passed in HSE06 and DD-r²SCAN, and missed in the other two. 55 of 57 were found, and missed by 0.13 eV on average (10% of the gap), and by up to 0.67. DD-r²SCAN's missed by 0.13, HISS's by 0.18 and r²SCAN's by 0.28. Differences within a host missed by 0.14 eV, which is 90% of their mean size, though those over 0.2 eV had the right sign in 93% of pairs. The only three in oxides (Ga₂O₃ and ZnO) were all about 0.4 eV too shallow (34 to 71% of their depth). HSE06's gaps of GaN and AlN are 8% too narrow, and the other hybrids' 5 to 16% too wide. Oxides' gaps may be further off.", "relaxation_energies": "Missed. 20 were too large by 0.17 eV on average (53% of the measured mean), as an offset and not a factor, and the other hybrids' were larger still. In GaN about 0.07 eV of that comes from how the measured ones are defined. Changes within a host were good to 28%, and those over 0.1 eV had the right sign in 96% of pairs. Ten phonon energies were 37% too low, largely as they leave out the ions beyond the cell.", "light": "Missed. All 16 energies were too low, by 0.45 eV on average (17%; DD-r²SCAN's missed by 12% and HISS's by 11%) and by up to 1.3 in ZnO, though changes over 0.2 eV within a host all had the right sign. Ten widths in GaN were within 11% on average, but their order was unreliable.", "cross_sections": "Missed badly. 30 of 44 got a value. The 16 that release under three times their relaxation energy were off by a median factor of 10, and by up to 10⁵. The other 14 were off by a median factor of about 6,000, and by up to 10¹⁰ or more, nearly all too low, as were all 7 at attractive centres.", "barriers": "Missed. The cross-sections' own had a value for only 11, which missed by 0.02 eV on average, or as much as their size. Of the 16 classical barriers on the curves, 8 were under 0.1 eV, and the rest were 0.12 to 2.3 eV. So a high barrier or a small cross-section here doesn't show that the real capture is slow."}, "known_error": "A random sample, of 69 levels of 25 defects, was repeated in HSE06 in a cell about twice as large, at one k-point. In gaps over 2 eV the levels moved by 0.3% of the gap on average, the relaxation energies by 1.5% of their mean and the barriers by 5% of theirs. In narrower gaps those were 1.3%, 7% and 27%, the last mostly in a few cases. Cross-sections typically moved under twofold, but at worst by over 10⁵ (in Ge). By the later, fuller set of those repeats, about one in nine distances between the minima, and one in seven Huang–Rhys factors, moved by 10% or more. Searching 26 crossings in all coordinates changed their barriers by about 20% of their mean, and lowered 5 by over 0.1 eV. In a small cell, VASP's HSE06 repeated 172 sums of the two relaxation energies to 0.3% of their mean in the wider gaps, and to 0.5% in the narrower. In one more it ended in another electronic state, and was 55% higher. A barrier that rests on an extended curve is rough. Searching 61 defects again, with three times the random moves, found a lower state at 7 of their 183 stable charges (4%).", "definitions": "Q is the mass-weighted distance along the straight line from the higher charge's minimum (x = 0) to the lower's (x = 1). A charge's relaxation energy is its energy at the other's structure above its own minimum. Its phonon energy is from the cell's curvature along Q about that minimum, and its Huang–Rhys factor counts the phonons in its relaxation. A barrier on the curves is the least classical energy at which the two states meet, with the carrier at its band's edge. Tunnelling or a crossing off the line can make a real activation energy far lower, and a repulsive centre's field adds to it. Marcus's is (released − λ)²/4λ, for the mean relaxation energy λ, where the two are within twofold. A capture is inverted if it releases more than the final charge's relaxation energy. Light's energies are vertical ones, between the level and that band's edge. They're given where they lie in the gap and both charges keep the carrier on the defect, and don't show that it glows. A width is at half height, for a Gaussian. It takes one vibration along the line for all those in the cell, and so is narrower than they would give wherever soft and stiff ones both take part. A cross-section is for direct capture by many phonons alone, into one final structure, and is the coefficient over √(3kT/m), with the density-of-states mass. It leaves out capture through excited or hydrogen-like states, other vibrations, Auger capture and light, so a real one can be far larger. The carrier is taken to be in its band, though many oxides trap holes by themselves. A host's atom between the sites, with an empty site beside it, has sometimes just swung aside by about 1 Å, with its bonds whole. A small v is a vacancy.", "notes_with_values_in_HSE06_unless_they_name_another_method": ["Some of these results are doubtful; see the notes after them."], "band_gap_eV": {"HSE06": 5.29, "DD-r²SCAN": 5.59, "HISS": 6.02, "r²SCAN": 4.36}, "level_above_valence_band_eV": {"HSE06": 5.19, "DD-r²SCAN": 5.43, "HISS": 5.81, "r²SCAN": 4.61}, "distance_between_the_minima_u½Å": {"HSE06": 0.31, "DD-r²SCAN": 0.31, "HISS": 0.32, "r²SCAN": 0.29}, "longest_move_of_an_atom_Å": {"HSE06": 0.04, "DD-r²SCAN": 0.04, "HISS": 0.04, "r²SCAN": 0.03}, "states": [{"charge": -1, "net_spin_μB": 1, "structure_in_HSE06": "One Si lies 0.30 Å from a 4-fold site of C, with 5 C at 1.75 to 1.96 Å. One C lies 0.69 Å from a 4-fold site of C, with 3 C at 1.33 to 1.45 Å and 1 Si at 1.96 Å. Those two atoms are 1.96 Å apart. Of the host's other atoms, these have drawn apart: C–C from 1.54 to 2.22 Å and C–C from 1.54 to 2.22 Å.", "relaxation_energy_eV": {"HSE06": 0.07, "DD-r²SCAN": 0.08, "HISS": 0.08, "r²SCAN": 0.07}, "phonon_energy_meV": {"HSE06": 79, "DD-r²SCAN": 81, "HISS": 80, "r²SCAN": 81}, "Huang_Rhys_factor": {"HSE06": 0.93, "DD-r²SCAN": 0.93, "HISS": 1.0, "r²SCAN": 0.82}}, {"charge": -2, "net_spin_μB": 0, "structure_in_HSE06": "One Si lies 0.33 Å from a 4-fold site of C, with 5 C at 1.74 to 1.95 Å. One C lies 0.68 Å from a 4-fold site of C, with 3 C at 1.33 to 1.39 Å. Those two atoms are 2.35 Å apart. Of the host's other atoms, these have drawn apart: C–C from 1.54 to 2.39 Å and C–C from 1.54 to 2.14 Å.", "relaxation_energy_eV": {"HSE06": 0.07, "DD-r²SCAN": 0.07, "HISS": 0.08, "r²SCAN": 0.06}, "phonon_energy_meV": {"HSE06": 78, "DD-r²SCAN": 80, "HISS": 79, "r²SCAN": 80}, "Huang_Rhys_factor": {"HSE06": 0.91, "DD-r²SCAN": 0.91, "HISS": 0.98, "r²SCAN": 0.8}}], "electron_capture": {"reaction": "Si_C–C_i(-1) + e⁻ → Si_C–C_i(-2)", "centre": "repulsive", "energy_released_eV": {"HSE06": 0.11, "DD-r²SCAN": 0.15, "HISS": 0.21, "r²SCAN": -0.25}, "barrier_on_the_curves_eV": {"HSE06": 0.0, "DD-r²SCAN": 0.02, "HISS": 0.06}, "Marcus's_barrier_eV": {"HSE06": 0.0, "DD-r²SCAN": 0.02, "HISS": 0.06, "r²SCAN": 0.38}, "emitted_light_eV": {"DD-r²SCAN": 0.08, "HISS": 0.13}, "absorbed_light_that_frees_the_carrier_eV": {"HSE06": 0.18, "DD-r²SCAN": 0.23, "HISS": 0.29}, "direct_multiphonon_cross_section_at_300_K_cm²": {"HSE06": 1.1e-19, "DD-r²SCAN": 1.2e-19, "HISS": 9.2e-20, "r²SCAN": 3.8e-24}, "its_range_among_the_hybrids_in_decades": 0.1, "in_HSE06": {"coupling_eV_per_u½Å": 0.023, "coupling_taken_at": "Si_C–C_i(-2)", "Sommerfeld_factor_at_300_K": 0.00065, "coefficient_at_300_K_cm³_per_s": 1.9e-12, "cross_section_cm²": {"150 K": 1.2e-20, "450 K": 3.1e-19}, "its_activation_energy_near_300_K_eV": 0.07}}, "hole_capture": {"reaction": "Si_C–C_i(-2) + h⁺ → Si_C–C_i(-1)", "centre": "attractive", "energy_released_eV": {"HSE06": 5.19, "DD-r²SCAN": 5.43, "HISS": 5.81, "r²SCAN": 4.61}, "barrier_on_the_curves_eV": {"HSE06": "over 2.5", "DD-r²SCAN": "over 2.5", "HISS": "over 2.5", "r²SCAN": "over 2.5"}, "Marcus's_barrier_eV": {"HSE06": "over 2.5", "DD-r²SCAN": "over 2.5", "HISS": "over 2.5", "r²SCAN": "over 2.5"}, "emitted_light_eV": {"HSE06": 5.12, "DD-r²SCAN": 5.36, "HISS": 5.73}, "its_width_at_0_K_eV": {"HSE06": 0.18, "DD-r²SCAN": 0.19, "HISS": 0.19}, "absorbed_light_that_frees_the_carrier_eV": {"HSE06": 5.26, "DD-r²SCAN": 5.51, "HISS": 5.89}, "doubts_on_the_cross_section": "In HSE06 the capture releases over three times its relaxation energy, where one vibration gives far too little, and other routes usually take over. An attractive centre often captures much faster through its hydrogen-like states.", "direct_multiphonon_cross_section_at_300_K_cm²": {"HSE06": "under 1e-24", "DD-r²SCAN": "under 1e-24", "HISS": "under 1e-24", "r²SCAN": "under 1e-24"}, "in_HSE06": {"coupling_eV_per_u½Å": 0.016, "coupling_taken_at": "Si_C–C_i(-1)", "Sommerfeld_factor_at_300_K": 32.0}}, "agreement_between_methods": {"the_level_lies": {"in the gap's upper half": "HSE06, DD-r²SCAN and HISS", "outside the gap": "r²SCAN"}, "the_lower_barrier_on_the_curves_is": {"the electron's": "HSE06, DD-r²SCAN, HISS and r²SCAN"}, "the_electron's_capture_is": {"inverted": "HSE06, DD-r²SCAN and HISS", "not inverted": "r²SCAN"}, "the_hole's_capture_is": {"inverted": "HSE06, DD-r²SCAN, HISS and r²SCAN"}, "range_of_λ_among_the_hybrids_as_percent_of_its_mean": 9}, "atoms_in_HSE06": {"orbital_that_takes_the_carrier": "By Löwdin's projections at x = 0.5 and one k-point, which can make like atoms differ, it has 64% on C2 (mostly p), and 4% on the half of the atoms that is furthest from the defect.", "bonds_and_near_distances_that_change_most_Å_from_-1_to_-2": ["C8–Si1 1.877 → 1.899", "Si1–C1 1.963 → 1.946", "C9–C11 1.559 → 1.574", "C12–C10 1.560 → 1.574", "C2–C7 1.403 → 1.389", "C7–Si1 1.757 → 1.744"], "columns": "atom | place at x = 0, in Å from the defect's middle | move to x = 1, in Å | moments at x = 0 and 1, in μB", "nearest_atoms": ["C1 | 0.67 0.67 -0.28 | 0.01 0.01 0.00 | 0.05 0.00", "Si1 | -0.67 -0.67 0.28 | 0.03 0.03 0.00 | 0.01 0.00", "C2 | 0.94 0.94 1.00 | 0.00 0.00 0.00 | 0.47 0.00", "C3 | -0.05 1.81 -0.78 | 0.00 -0.01 -0.02 | 0.04 0.00", "C4 | 1.81 -0.05 -0.78 | -0.01 0.00 -0.02 | 0.04 0.00", "C5 | 0.14 -1.88 -0.70 | 0.00 0.00 0.00 | 0.00 0.00", "C6 | -1.88 0.14 -0.70 | 0.00 0.00 0.00 | 0.00 0.00", "C7 | 0.07 0.07 1.69 | 0.01 0.01 0.00 | 0.04 0.00", "C8 | -1.80 -1.80 1.26 | 0.01 0.01 0.00 | 0.00 0.00", "C9 | -0.85 2.65 0.30 | 0.01 -0.02 0.00 | 0.01 0.00", "C10 | 2.65 -0.85 0.30 | -0.02 0.01 0.00 | 0.01 0.00", "C11 | -1.76 3.57 -0.57 | 0.00 0.00 0.00 | 0.00 0.00", "C12 | 3.57 -1.76 -0.57 | 0.00 0.00 0.00 | 0.00 0.00"]}, "curves_in_HSE06": {"columns": "x | Q in u½Å | the cell's energy in eV above its own minimum, of Si_C–C_i(-1) | of Si_C–C_i(-2). Brackets mark a point that the curve leaves out, as one charge's electrons are changing their state there or before it, and a dash one that wasn't obtained.", "points": ["-6.00 | -1.87 | 2.598 | 3.406", "-4.39 | -1.37 | 1.398 | 2.032", "-2.87 | -0.89 | 0.598 | 1.051", "-1.38 | -0.43 | 0.139 | 0.400", "0.00 | 0.00 | 0.000 | 0.071", "0.25 | 0.08 | 0.005 | 0.040", "0.50 | 0.16 | 0.018 | 0.018", "0.75 | 0.23 | 0.041 | 0.004", "1.00 | 0.31 | 0.074 | 0.000", "2.40 | 0.75 | 0.427 | 0.141", "3.89 | 1.21 | 1.124 | 0.602", "5.39 | 1.68 | 2.174 | 1.402", "6.97 | 2.17 | 3.644 | 2.603"]}, "host_crystal": {"primitive_cell_Å": ["0.0000 1.7799 -1.7799", "-1.7799 -1.7799 0.0000", "0.0000 1.7799 1.7799"], "supercell_matrix": [[-3, 0, 3], [-3, 0, -3], [-3, -6, -3]], "nearest_image_Å": 10.7, "means_over_directions_in_r²SCAN": {"optical_permittivity": 5.78, "static_permittivity": 5.78}, "masses_of_one_band_and_valley_in_HSE06": {"electron": {"density_of_states": 0.48, "harmonic_mean": 0.37}, "hole": {"density_of_states": 0.61, "harmonic_mean": 0.33}}}, "notes_on_the_results": {"notes_with_values_in_HSE06_unless_they_name_another_method": ["This Si_C–C_i(-2) lies 1.06 eV above the lowest that was found at that charge, and so is metastable. The level between the two charges' lowest states is at 4.13 eV from the valence band's edge.", "In r²SCAN the level lies outside the gap, so one of the two charges would give up its carrier to a band."]}, "run_times": ["HSE06 relaxation and search for lower electronic states in our DFT code, 4 runs (217 atoms): 23 to 34 s each on one H100.", "HSE06 in our DFT code: both charges' relaxations, the points of both curves, and the searches for lower electronic states (217 atoms): 154 s on one H100.", "HSE06 relaxation of the perfect supercell, and band edges in the primitive cell, in our DFT code (216 atoms): 9 s on one H200.", "HSE06 electron–phonon couplings with the band edges in our DFT code (217 atoms): 96 s on one H100.", "DD-r²SCAN in our DFT code: both charges' relaxations, the points of both curves, and the searches for lower electronic states (217 atoms): 175 s on one H100.", "DD-r²SCAN relaxation of the perfect supercell, and band edges in the primitive cell, in our DFT code (216 atoms): 15 s on one H200.", "HISS in our DFT code: both charges' relaxations, the points of both curves, and the searches for lower electronic states (217 atoms): 189 s on one H100.", "HISS relaxation of the perfect supercell, and band edges in the primitive cell, in our DFT code (216 atoms): 27 s on one H200.", "r²SCAN in our DFT code: both charges' relaxations, the points of both curves, and the searches for lower electronic states (217 atoms): 1,196 s on 32 vCPUs (AMD EPYC 9755).", "r²SCAN relaxation of the perfect supercell, and band edges in the primitive cell, in our DFT code (216 atoms): 27 s on 32 vCPUs (Intel Xeon)."]}